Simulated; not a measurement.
{"formula": "In3Ga4Sn", "space_group": "Pmmn", "property": "electric field gradients and quadrupole couplings", "method": {"name": "r²SCAN", "program": "dft", "known_error": "In our tests on 74 crystals, 83 quadrupole couplings of various elements lay typically 10% from the measured ones, and within 25% four times in five, though small ones can be far off."}, "notes": ["The gradients are for atoms at rest. Vzz is the tensor's principal value of largest size. A coupling is the size of eQVzz/h, for the isotope's tabulated quadrupole moment Q (Stone, IAEA, INDC(NDS)-0833, 2021). A site's number counts its element's sites in the structure's order.", "Spin–orbit coupling is left out, which can move the gradients at and beside In and Sn. In our tests it moved some heavy elements' by next to nothing, and Bi's in Bi₂Se₃ by over half.", "The remaining notes are on the crystal's structure and ground state.", "r²SCAN puts grey tin, the reference for Sn, about 0.1 eV per atom too far below white tin, the metal (against the real difference in Mehl et al., arXiv:2010.07168). So a metal's formation energy can be about 0.1 eV too high for each Sn atom, as our fit to measured intermetallics also finds, with a wide scatter. That changes its energy above the hull only where elemental Sn is a competing phase."], "caution": "Some of these results are doubtful; see the notes after them.", "structure": {"origin_choice": 2, "cell": {"a": 3.995, "b": 6.16, "c": 14.927}, "sites": [["In", "2a", 0.25, 0.25, 0.0512], ["In", "4e", 0.25, 0.5055, 0.8046], ["Ga", "2a", 0.25, 0.25, 0.6358], ["Ga", "2b", 0.25, 0.75, 0.0895], ["Ga", "4e", 0.25, 0.0413, 0.3472], ["Sn", "2b", 0.25, 0.75, 0.5106]], "relaxed_in": "r²SCAN", "starting_structure": "a calculated one from the Alexandria database"}, "values": {"sites": {"In1": {"Vzz_1e21_V_per_m2": 2.63, "asymmetry": 0.22, "isotope": "115In", "quadrupole_coupling_size_MHz": 49.1, "highest_NQR_line_MHz": 8.15}, "In2": {"Vzz_1e21_V_per_m2": -3.37, "asymmetry": 0.66, "isotope": "115In", "quadrupole_coupling_size_MHz": 63.0, "highest_NQR_line_MHz": 10.1}, "Ga1": {"Vzz_1e21_V_per_m2": -3.95, "asymmetry": 0.71, "Vzz_axis": "along a", "isotope": "69Ga", "quadrupole_coupling_size_MHz": 16.3, "highest_NQR_line_MHz": 8.83}, "Ga2": {"Vzz_1e21_V_per_m2": -1.26, "asymmetry": 0.41, "Vzz_axis": "along c", "isotope": "69Ga", "quadrupole_coupling_size_MHz": 5.19, "highest_NQR_line_MHz": 2.67}, "Ga3": {"Vzz_1e21_V_per_m2": -3.94, "asymmetry": 0.47, "Vzz_axis": "towards a neighbouring Ga", "isotope": "69Ga", "quadrupole_coupling_size_MHz": 16.3, "highest_NQR_line_MHz": 8.43}, "Sn": {"Vzz_1e21_V_per_m2": 3.79, "asymmetry": 0.23}}}, "ground_state": {"method": "r²SCAN", "program": "dft", "energy_above_hull_meV_per_atom": 95, "magnetic_order": "none"}, "notes_on_the_results": {"notes": ["At Ga2, a coarser mesh of k-points changes the gradient by 9%.", "At Ga3, a coarser mesh of k-points changes the gradient by 6%.", "By Löwdin's projections, Ga1's p orbital along the axis of Vzz holds 0.71 electrons, and the two across it 0.66 each on average; Ga2's p orbital along the axis of Vzz holds 0.67 electrons, and the two across it 0.65 each on average; Ga3's p orbital along the axis of Vzz holds 0.66 electrons, and the two across it 0.62 each on average. These counts move charge from anions to cations, so they compare only between sites with like neighbours, and to about 0.03 electron. In our tests an imbalance of under 0.2 electron followed the gradient poorly.", "At In1, In2 and Sn, a coarser mesh of k-points may change the gradient by up to a quarter, or by 0.04 × 10²¹ V/m² where it is small."]}, "run_times": {"this_property": ["r²SCAN single point with electric field gradients, 2 runs (16 atoms): 12 s (264 k-points) and 40 s (504 k-points) on 16 vCPUs (Intel Xeon).", "r²SCAN single point (16 atoms, 252 k-points): 37 s on 16 vCPUs (Intel Xeon).", "Together these used 24 vCPU-minutes."]}}